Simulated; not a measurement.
{"formula": "La2MgNi3P4", "space_group": "P-4m2", "property": "relaxed structure and formation energy", "method": {"name": "r²SCAN", "program": "dft", "known_error": "On compounds other than oxides and halides in our tests, it missed measured formation enthalpies by 0.06 eV per atom and volumes by 1.6% on average. Its competing phases and elements may have used any of our builds. Put on one zero, their energies agreed within 0.13 meV per atom in nine of ten, but about one magnetic run in fifty ended in another state."}, "notes": ["A learned potential took the relaxation's first steps, and DFT finished it. No distortion of lower symmetry was looked for, except any that an order of spins or orbitals brings, so the crystal may be unstable against one.", "The hull is built from a list of measured and predicted phases of these elements, in the same method. Most of those were relaxed by a learned potential and then loosely by DFT, which in a few left the potential's cell as it was.", "In our tests the cohesive energies of 22 transition metals missed by 0.4 eV per atom on average, and a compound carries its elements' errors in proportion.", "The states at the Fermi level are averaged over about 0.1 eV.", "A label such as Ni1 counts that element's sites, in the structure's order.", "Our list of phases has no other structure of this formula, so none was compared."], "structure": {"cell": {"a": 4.145, "c": 9.619}, "sites": [["La", "2g", 0, 0.5, 0.266], ["Mg", "1a", 0, 0, 0], ["Ni", "1b", 0.5, 0.5, 0], ["Ni", "2g", 0, 0.5, 0.6009], ["P", "1c", 0.5, 0.5, 0.5], ["P", "1d", 0, 0, 0.5], ["P", "2g", 0, 0.5, 0.853]], "relaxed_in": "r²SCAN", "before_relaxation": {"source": "a calculated one from the Alexandria database", "space_group": "P-4m2", "cell": {"a": 4.145, "c": 9.678}, "sites": [["La", "2g", 0, 0.5, 0.2659], ["Mg", "1a", 0, 0, 0], ["Ni", "1b", 0.5, 0.5, 0], ["Ni", "2g", 0, 0.5, 0.6034], ["P", "1c", 0.5, 0.5, 0.5], ["P", "1d", 0, 0, 0.5], ["P", "2g", 0, 0.5, 0.8515]]}}, "values": {"formation_energy_eV_per_atom": -1.036, "energy_above_hull_meV_per_atom": 83, "cohesive_energy_eV_per_atom": 4.74, "band_gap_eV": 0.0, "states_at_fermi_level_per_eV_per_atom": 0.3, "unenhanced_sommerfeld_coefficient_mJ_per_K2_per_mol_of_atoms": 0.7, "density_g_per_cm3": 6.05, "volume_Å3_per_atom": 16.52, "magnetic_order": "none", "dimensions_of_bonding": 3, "is_polar": false, "nearest_neighbours_Å": {"Ni–P": 2.29, "Mg–P": 2.51, "La–P": 3.06}, "neighbours": {"La": "8 P (4 at 3.06 and 4 at 3.15 Å), 7 Ni (4 at 3.20, 1 at 3.22 and 2 at 3.29 Å) and 2 Mg at 3.29 Å [1 more P at 3.97 Å]", "Mg": "4 P at 2.51 Å, 4 Ni at 2.93 Å and 4 La at 3.29 Å [MgP₄ tetrahedron]", "Ni1": "4 P at 2.51 Å, 4 Mg at 2.93 Å and 4 La at 3.29 Å [NiP₄ tetrahedron]", "Ni2": "5 P (4 at 2.29 and 1 at 2.43 Å) and 5 La (4 at 3.20 and 1 at 3.22 Å) [distorted NiP₅ square pyramid]", "P1 and P2": "4 Ni at 2.29 Å and 4 La at 3.06 Å", "P3": "3 Ni (1 at 2.43 and 2 at 2.51 Å), 2 Mg at 2.51 Å and 4 La at 3.15 Å"}, "shortest_distances_of_other_pairs_Å": {"Ni–Ni": 3.52}, "lowest_mixture_of_other_formulas": [{"formula": "LaNi5P3", "space_group": "Cmcm", "share_of_atoms": 0.523, "formation_energy_eV_per_atom": -0.864, "structure_is_from": "the Materials Project"}, {"formula": "LaP", "space_group": "Fm-3m", "share_of_atoms": 0.265, "formation_energy_eV_per_atom": -1.823, "structure_is_from": "the Materials Project"}, {"formula": "Mg3P2", "space_group": "Ia-3", "share_of_atoms": 0.167, "formation_energy_eV_per_atom": -0.824, "structure_is_from": "the Materials Project"}, {"formula": "La6Ni6P17", "space_group": "I-43m", "share_of_atoms": 0.045, "formation_energy_eV_per_atom": -1.038, "structure_is_from": "the Materials Project"}], "energy_above_that_mixture_meV_per_atom": 83}, "notes_on_the_results": {"notes": ["Through its 8 P, La shares faces with 4 La and 5 Ni, edges with 4 La, 2 Mg and 2 Ni, and corners with 4 La, 4 Mg and 8 Ni. Through its 4 P, Mg shares edges with 4 La and 4 Ni, and corners with 8 La, 4 Mg (Mg–P–Mg 111°) and 4 Ni. Through its 4 P, Ni1 shares edges with 4 La and 4 Mg, and corners with 8 La and 8 Ni (Ni–P–Ni 111 to 124°). Through its 5 P, Ni2 shares faces with 5 La, edges with 4 Ni, and corners with 4 La, 2 Mg and 6 Ni (Ni–P–Ni 124 to 130°).", "The formation energy is relative to double hcp La, hcp Mg, ferromagnetic fcc Ni and black P (measured enthalpies usually start from red P or else from white P, which lies higher).", "No lower state came from starting with parallel or opposed spins.", "It has no gap, as the valence and conduction bands overlap, by at least 0.52 eV."]}, "run_times": {"relaxation_and_ground_state": ["The learned potential PET-OMat, first guess at the structure, which DFT may not use (10 atoms): 13 s on 4 vCPUs (AMD EPYC).", "r²SCAN single point, 11 runs: from 10 s (10 atoms, 216 k-points, light settings) to 32 s (20 atoms, 98 k-points, spin-polarised, light settings) on 4 vCPUs (AMD EPYC), summing to 3.9 min.", "r²SCAN single point (20 atoms, 108 k-points, spin-polarised, light settings): 20 s on 16 vCPUs (AMD EPYC).", "r²SCAN relaxation (10 atoms, 256 k-points, 5 steps): 10 s on 16 vCPUs (AMD EPYC).", "r²SCAN single point with band energies, 2 runs (10 atoms, 256 k-points): 12 s (bands at 144 k-points) and 13 s (bands at 414 k-points) on 16 vCPUs (AMD EPYC).", "r²SCAN single point with band energies (10 atoms, 256 k-points, bands at 38 k-points): 18 s on 4 vCPUs (AMD EPYC).", "Together these used 32 vCPU-minutes."]}}